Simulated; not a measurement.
{"formula": "ZnCo2O4", "space_group": "Fd-3m", "property": "the band gap in LAK, TASK, mTASK or HLE17, semilocal stand-ins for a hybrid", "method": {"name": "a meta-GGA made for gaps, starting from the crystal as relaxed in r²SCAN+U (U = 2.3 eV on Co)", "program": "VASP 6.6.1", "settings": {"functional": "TASK"}, "run_in": "TASK", "in_general": "Each meta-GGA is self-consistent on the ground state's structure and magnetic order, without spin–orbit coupling. Against measured gaps, our mean signed errors for s–p semiconductors and for insulators over 4.5 eV were: TASK +0.1 and −0.5 eV, mTASK +0.4 and +0.5, LAK −0.2 and −2.4, HLE17 −0.3 and −1.7, and r²SCAN −0.6 and −2.5. All were low for oxides with empty d shells, and TASK averaged −0.7 in oxides and fluorides. VASP gives the levels, and our own scripts find the band edges. Any check in GPAW calls Libxc through a wrapper of our own for LAK and HLE17, and makes some of its PAW files afresh."}, "structure": {"origin_choice": 2, "cell": {"a": 8.068}, "sites": [["Zn", "8a", 0.125, 0.125, 0.125], ["Co", "16d", 0.5, 0.5, 0.5], ["O", "32e", 0.2638, 0.2638, 0.2638]], "relaxed_in": "r²SCAN+U (U = 2.3 eV on Co)", "starting_structure": "a calculated one from the Materials Project"}, "values": {"band_gap_in_TASK_in_eV": 1.58, "excess_of_the_least_direct_gap_over_the_band_gap_in_TASK_in_eV": 0.01}, "notes_on_the_results": {"notes": ["Band gap in TASK, by VASP, on the structure that r²SCAN+U gave: 1.58 eV, indirect, from X to a point near k = (0.89, 0, 0). At their nearest, the two edges' k-points lie 0.09 Å⁻¹ apart. The least direct gap is 1.59 eV, at a point near k = (0.89, 0, 0). Here k is in the reciprocal axes of the conventional cell.", "Band gap in r²SCAN+U itself, by our DFT code in the ground state: 2.62 eV, indirect, from a point near k = (0.68, 0.68, 0) to a point near k = (0.89, 0, 0)."]}, "run_times": {"this_calculation": ["VASP, TASK ground state and band-edge search (14 atoms, 4×4×4 k-mesh): 2.8 min on 16 vCPUs (Intel Xeon)."]}}